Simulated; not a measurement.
{"formula": "HfZr12Al3", "space_group": "P4/mmm", "property": "orbital make-up of the electronic states", "method": {"name": "r²SCAN, with Löwdin's projections of the states", "program": "our DFT code", "known_error": "In our tests on 61 crystals, our DFT code and VASP agreed within 0.05 eV on a centre and 1 point on a share nine times in ten, but another choice of orbitals often changes a share by 10 to 60% of itself, and typically moves a centre by 0.1 eV, or by 0.3 for an early metal's d and 0.7 for a metal's p."}, "notes": ["Our DFT code projects the states on free atoms' orbitals, made orthogonal by Löwdin's method, and our own script averages over energy, so counts and shares are approximate.", "A shell's centre is the mean energy of the middle 80% of its filled states, over all its element's atoms, and its marks are the means around their 10% and 90% points. Its count includes its share of the bonds, so a formally empty shell has one too.", "Energies are from the Fermi level, and states are counted down to −17 eV. A shell may have gaps between its marks, so its centre is a mean and needn't be a level. Weight in a distant band can pull a mark far out, and the centre too.", "Densities of states are of both spins, and are converged to about 5%, except beside narrow peaks and in dips. Those at the Fermi level are averaged over about 0.1 eV, so beside a steep edge they take in its tail.", "The rest of the states lies in shells that aren't named, such as most elements' outer s, or in no orbital, as between the atoms. Most metals' empty p shells aren't projected on, so their neighbours' counts and shares take in part of that weight.", "These states are calculated without spin–orbit coupling, which would split Hf 5d."], "values": {"filled_shells": {"Hf 5d": {"electrons_per_atom": 2.9, "centre_eV": -1.46, "lower_mark_eV": -2.7, "upper_mark_eV": -0.3}, "Zr 4d": {"electrons_per_atom": 3.1, "centre_eV": -1.5, "lower_mark_eV": -3.3, "upper_mark_eV": -0.3}, "Al 3p": {"electrons_per_atom": 2.4, "centre_eV": -2.26, "lower_mark_eV": -3.7, "upper_mark_eV": -0.8}}, "states_at_the_fermi_level_per_eV_per_atom": 0.97, "mean_states_per_eV_per_atom_in_ranges_from_the_fermi_level": {"−1.5 to 0 eV": 1.01, "−0.3 to 0 eV": 0.98, "0 to 0.3 eV": 0.87, "0 to 1.5 eV": 0.97}, "shares_at_the_fermi_level_percent": {"Zr 4d": 76, "Hf 5d": 7, "Al 3p": 6, "the rest": 11}, "states_at_the_fermi_level_per_eV_per_atom_of_its_element": {"Hf 5d": 1.03, "Zr 4d": 0.99, "Al 3p": 0.31}}, "structure": {"cell": {"a": 4.411, "c": 17.739}, "sites": [["Hf", "1a", 0, 0, 0], ["Zr", "1c", 0.5, 0.5, 0], ["Zr", "1d", 0.5, 0.5, 0.5], ["Zr", "2h", 0.5, 0.5, 0.256], ["Zr", "4i", 0, 0.5, 0.1302], ["Zr", "4i", 0, 0.5, 0.3776], ["Al", "1b", 0, 0, 0.5], ["Al", "2g", 0, 0, 0.2541]], "relaxed_in": "r²SCAN", "starting_structure": "a calculated one from the Alexandria database"}, "ground_state": {"method": "r²SCAN", "program": "our DFT code", "energy_above_hull_meV_per_atom": 34, "magnetic_order": "none"}, "notes_on_the_results": {"notes": ["Within 1.5 eV of the Fermi level the density of states, per eV and atom and averaged over about 0.1 eV, is highest (1.45) at +0.70 eV. It stays above half of that from −2.08 to +1.08 eV, which reaches beyond those 1.5 eV. Within 1.5 eV of the Fermi level it is lowest (0.41) at +1.45 eV."]}, "run_times": {"this_property": ["Our DFT code, r²SCAN single point with density of states (16 atoms, 192 k-points, 900-point k-mesh for the density of states): 32 s on 16 vCPUs (AMD EPYC)."]}}